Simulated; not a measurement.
{"formula": "ZnFeGaO4", "space_group": "Imma", "property": "infrared spectrum", "method": {"name": "r²SCAN+U (U = 2.5 eV on Fe), from the harmonic vibrations at Γ and the Born charges, with those charges from Berry phases, and with the electronic permittivity in HSE06", "program": "dft", "known_error": "In our tests of r²SCAN on 200 measured infrared and Raman lines of 41 crystals, half of the frequencies were within 1.6% and nine in ten within 7%, soft ones worst, but no intensity was compared with a measurement; none of those tests was on a magnet."}, "notes": ["In our tests HSE06's electronic permittivity was 5% below the measured one in MnO, and 7 to 25% below PBEsol+U's in four oxides.", "By symmetry, the optical modes are 5Ag + 2B1g + 4B2g + 4B3g, seen in Raman spectra alone; 8B1u + 6B2u + 6B3u, seen in infrared spectra alone; and 4Au, seen in neither.", "Only a few kinds of bond are examined in naming a mode's motion, so it may also stretch others.", "The lines are at their harmonic, transverse frequencies. Stability away from Γ wasn't calculated. Intensities are areas, averaged over directions and for a mole of the formula as it's written. A relative one has the largest as 100, and is null where symmetry forbids the line. Brackets give the direction of the field that is absorbed. Only the main shares of the kinetic energy are given.", "The remaining notes are on the crystal's structure and ground state.", "In our tests on oxides, the gap in r²SCAN with a U missed measured ones by 0.5 eV on average, and was about as often too wide as too narrow.", "r²SCAN+U can choose the wrong magnetic order, or give one to a crystal that really has none."], "caution": "Some of these results are doubtful; see the notes after them.", "values": {"infrared_active_lines": 20, "strongest_line_cm-1": 362, "its_intensity_km_per_mol": 1074, "total_intensity_km_per_mol": 4880, "highest_polar_longitudinal_frequency_cm-1": 665, "lines": [{"frequency_cm-1": 125, "symmetry": "B2u (∥ b)", "relative_intensity": 0, "raman_active": false, "kinetic_energy": "Fe 69%, Ga 24%"}, {"frequency_cm-1": 128, "symmetry": "Au", "relative_intensity": null, "raman_active": false, "kinetic_energy": "Ga 50%, Fe 43%"}, {"frequency_cm-1": 129, "symmetry": "B3u (∥ a)", "relative_intensity": 0, "raman_active": false, "kinetic_energy": "Ga 71%, Fe 21%"}, {"frequency_cm-1": 168, "symmetry": "B2u (∥ b)", "relative_intensity": 0, "raman_active": false, "kinetic_energy": "Zn 55%, Fe 34%"}, {"frequency_cm-1": 169, "symmetry": "B3u (∥ a)", "relative_intensity": 1, "raman_active": false, "kinetic_energy": "Zn 52%, Ga 39%"}, {"frequency_cm-1": 173, "symmetry": "B1u (∥ c)", "relative_intensity": 0, "raman_active": false, "kinetic_energy": "Zn 55%, Ga 21%, Fe 15%"}, {"frequency_cm-1": 176, "symmetry": "B3g", "relative_intensity": null, "raman_active": true, "kinetic_energy": "Zn 95%"}, {"frequency_cm-1": 180, "symmetry": "Ag", "relative_intensity": null, "raman_active": true, "kinetic_energy": "Zn 95%"}, {"frequency_cm-1": 181, "symmetry": "B2g", "relative_intensity": null, "raman_active": true, "kinetic_energy": "Zn 94%"}, {"frequency_cm-1": 216, "symmetry": "B1u (∥ c)", "relative_intensity": 0, "raman_active": false, "kinetic_energy": "Ga 55%, Fe 44%"}, {"frequency_cm-1": 217, "symmetry": "Au", "relative_intensity": null, "raman_active": false, "kinetic_energy": "Fe 53%, Ga 46%"}, {"frequency_cm-1": 323, "symmetry": "B2g", "relative_intensity": null, "raman_active": true, "kinetic_energy": "O 100%", "motion": "stretches Ga–O"}, {"frequency_cm-1": 324, "symmetry": "B2u (∥ b)", "relative_intensity": 49, "raman_active": false, "kinetic_energy": "Fe 51%, O 19%, Zn 16%"}, {"frequency_cm-1": 324, "symmetry": "B3u (∥ a)", "relative_intensity": 28, "raman_active": false, "kinetic_energy": "Ga 44%, Fe 21%, Zn 19%"}, {"frequency_cm-1": 325, "symmetry": "B1g", "relative_intensity": null, "raman_active": true, "kinetic_energy": "O 100%", "motion": "stretches Ga–O"}, {"frequency_cm-1": 327, "symmetry": "B1u (∥ c)", "relative_intensity": 38, "raman_active": false, "kinetic_energy": "Ga 39%, Fe 27%, O 18%"}, {"frequency_cm-1": 333, "symmetry": "B3g", "relative_intensity": null, "raman_active": true, "kinetic_energy": "O 100%"}, {"frequency_cm-1": 358, "symmetry": "Ag", "relative_intensity": null, "raman_active": true, "kinetic_energy": "O 100%"}, {"frequency_cm-1": 362, "symmetry": "B2u (∥ b)", "relative_intensity": 100, "raman_active": false, "kinetic_energy": "O 61%, Ga 27%"}, {"frequency_cm-1": 363, "symmetry": "B1g", "relative_intensity": null, "raman_active": true, "kinetic_energy": "O 100%"}, {"frequency_cm-1": 373, "symmetry": "B1u (∥ c)", "relative_intensity": 86, "raman_active": false, "kinetic_energy": "O 59%, Fe 20%, Ga 20%", "motion": "stretches Ga–O"}, {"frequency_cm-1": 385, "symmetry": "B3u (∥ a)", "relative_intensity": 73, "raman_active": false, "kinetic_energy": "O 71%", "motion": "stretches Ga–O"}, {"frequency_cm-1": 391, "symmetry": "B2u (∥ b)", "relative_intensity": 0, "raman_active": false, "kinetic_energy": "O 91%"}, {"frequency_cm-1": 396, "symmetry": "Au", "relative_intensity": null, "raman_active": false, "kinetic_energy": "O 93%"}, {"frequency_cm-1": 409, "symmetry": "B3u (∥ a)", "relative_intensity": 11, "raman_active": false, "kinetic_energy": "O 85%", "motion": "stretches Ga–O"}, {"frequency_cm-1": 416, "symmetry": "B1u (∥ c)", "relative_intensity": 8, "raman_active": false, "kinetic_energy": "Fe 62%, Ga 33%"}, {"frequency_cm-1": 443, "symmetry": "B3g", "relative_intensity": null, "raman_active": true, "kinetic_energy": "O 96%", "motion": "stretches Zn–O"}, {"frequency_cm-1": 454, "symmetry": "Ag", "relative_intensity": null, "raman_active": true, "kinetic_energy": "O 95%", "motion": "stretches Zn–O"}, {"frequency_cm-1": 467, "symmetry": "B2g", "relative_intensity": null, "raman_active": true, "kinetic_energy": "O 95%", "motion": "stretches Zn–O"}, {"frequency_cm-1": 518, "symmetry": "Au", "relative_intensity": null, "raman_active": false, "kinetic_energy": "O 99%", "motion": "stretches Ga–O"}, {"frequency_cm-1": 522, "symmetry": "B1u (∥ c)", "relative_intensity": 0, "raman_active": false, "kinetic_energy": "O 99%", "motion": "stretches Ga–O"}, {"frequency_cm-1": 531, "symmetry": "B2u (∥ b)", "relative_intensity": 14, "raman_active": false, "kinetic_energy": "O 87%", "motion": "stretches Zn–O"}, {"frequency_cm-1": 542, "symmetry": "B1u (∥ c)", "relative_intensity": 17, "raman_active": false, "kinetic_energy": "O 87%", "motion": "stretches Zn–O"}, {"frequency_cm-1": 544, "symmetry": "B3u (∥ a)", "relative_intensity": 25, "raman_active": false, "kinetic_energy": "O 87%", "motion": "stretches Zn–O"}, {"frequency_cm-1": 585, "symmetry": "B2g", "relative_intensity": null, "raman_active": true, "kinetic_energy": "O 99%", "motion": "stretches Ga–O"}, {"frequency_cm-1": 589, "symmetry": "B3g", "relative_intensity": null, "raman_active": true, "kinetic_energy": "O 100%"}, {"frequency_cm-1": 590, "symmetry": "Ag", "relative_intensity": null, "raman_active": true, "kinetic_energy": "O 99%"}, {"frequency_cm-1": 662, "symmetry": "B1u (∥ c)", "relative_intensity": 0, "raman_active": false, "kinetic_energy": "O 98%", "motion": "stretches Zn–O"}, {"frequency_cm-1": 683, "symmetry": "Ag", "relative_intensity": null, "raman_active": true, "kinetic_energy": "O 100%", "motion": "stretches Zn–O"}]}, "structure": {"cell": {"a": 5.922, "b": 5.934, "c": 8.411}, "sites": [["Zn", "4e", 0, 0.25, 0.6242], ["Fe", "4a", 0, 0, 0], ["Ga", "4c", 0.25, 0.25, 0.25], ["O", "8h", 0, 0.0244, 0.2414], ["O", "8i", 0.2315, 0.25, 0.0135]], "relaxed_in": "r²SCAN+U (U = 2.5 eV on Fe)", "starting_structure": "a calculated one from the Materials Project"}, "ground_state": {"method": "r²SCAN+U", "program": "dft", "energy_above_hull_meV_per_atom": 7, "magnetic_order": "antiferromagnetic"}, "notes_on_the_results": {"notes": ["The second strongest line, at 373 cm⁻¹, is 86% as strong as the strongest, so a small error could make them change places.", "The Born charges, as means over directions and each element's atoms, are 2.33 for Zn, 3.37 for Fe, 3.12 for Ga and −2.21 for O. A line's dipole needn't follow from the mean Born charges, since their principal values run from 2.68 to 4.36 for Fe and from 2.49 to 4.06 for Ga."]}, "run_times": {"this_property": ["r²SCAN+U finite-difference Γ-point phonons with their ground state (28 atoms, 72 k-points, spin-polarised): 5.4 min on 16 vCPUs (AMD EPYC).", "r²SCAN+U single point with Berry-phase polarisation, 16 runs (28 atoms, 100 k-points, spin-polarised): 12 to 46 s each on 16 vCPUs, summing to 8.6 min.", "HSE06 single point (28 atoms, 3×3×3 k-mesh, spin-polarised): 29 s on 16 vCPUs (AMD EPYC).", "HSE06 DFPT permittivity and Born charges with their ground state (28 atoms, 3×3×3 k-mesh, further k-points of its own for the field's response, spin-polarised): 5.4 min on 32 vCPUs (AMD EPYC).", "Together these used 6.8 vCPU-hours."]}}